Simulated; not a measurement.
{"formula": "Gd7Pt3", "space_group": "P6_3mc", "property": "Bader charges", "method": {"name": "r²SCAN, with Bader's analysis of the density", "program": "our DFT code", "known_error": "In our tests on over 100 crystals, our DFT code's and VASP's mean charges of an element differed by 0.01 e in the median, and by about 0.3 e at most, in perchlorates, where our DFT code's match a calculation with all the electrons."}, "notes": ["Sites are numbered by element in the order of the structure's list, and are given only where an element's atoms differ by 0.05 e or more.", "A Bader charge is not an oxidation state: in a salt it's usually smaller, and in an alloy it also counts how the atoms share the space.", "Our own script averages the atoms' charges, and gives any maximum of the density on a bond between two like atoms of a non-metal or metalloid to those atoms.", "Electrons between the atoms, as in an electride, count as an atom's unless the density has a maximum there.", "The values leave out spin–orbit coupling.", "The remaining notes are on the crystal's structure and ground state.", "r²SCAN can choose the wrong magnetic order in a metal."], "values": {"mean_charges_e": {"Gd": 1.04, "Pt": -2.43}, "charges_of_unlike_sites_e": {"Gd1": 1.0, "Gd2": 1.18, "Gd3": 0.92}, "mean_basin_volumes_Å3": {"Gd": 24.1, "Pt": 35.6}}, "structure": {"cell": {"a": 10.016, "c": 6.341}, "sites": [["Gd", "2b", "1/3", "2/3", 0], ["Gd", "6c", 0.1295, 0.8705, 0.1988], ["Gd", "6c", 0.461, 0.539, 0.5146], ["Pt", "6c", 0.1882, 0.8118, 0.7684]], "relaxed_in": "r²SCAN", "starting_structure": "a calculated one from the Open Quantum Materials Database"}, "ground_state": {"method": "r²SCAN", "program": "our DFT code", "energy_above_hull_meV_per_atom": 0, "magnetic_order": "ferromagnetic"}, "run_times": {"this_property": ["Our DFT code, r²SCAN single point with Bader charges (20 atoms, 288 k-points, spin-polarised): 5.8 min on 16 vCPUs (AMD EPYC)."]}}